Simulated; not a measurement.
{"series": "Loss of Me from MMeCl2 as a radical, in the gas", "what_changes": "the central atom, M", "about": "These values are gathered from the members' own records, and the series may have further members that aren't given here. A pair of members is compared in the methods that have both. The methods disagree on it if two put it in opposite orders, each by more than any stated margin, and it's otherwise too close to tell if one is within that margin. Signs are counted likewise. A percentage is null where the mean size is within the margin. Agreement between methods doesn't show that they're right.", "quantities": [{"quantity": "the reaction's enthalpy at 298 K, in kJ/mol", "methods_and_checks": [{"for": ["YMeCl2", "LaMeCl2"], "about": "Single points, in Gaussian bases, on PBE0-D3(BJ) structures, with shared vibrational and spin–orbit terms. CCSD(T) is in a triple-zeta basis, with MP2's correction to quadruple zeta. A member may never have been made. The check that follows covers only the members that are marked as within it. On 30 measured transition metals' bond enthalpies (nearly all to F, Cl or methyl, and none of them to Zr or Hf), ωB97M-V is off by a mean of 18 kJ/mol (4.8%), and passes the marks that were set beforehand."}, {"for": ["BMeCl2", "AlMeCl2", "GaMeCl2", "InMeCl2", "PMeCl2", "AsMeCl2", "SbMeCl2", "BiMeCl2"], "about": "Single points, in Gaussian bases, on PBE0-D3(BJ) structures, with shared vibrational and spin–orbit terms. CCSD(T) is in a triple-zeta basis, with MP2's correction to quadruple zeta. A member may never have been made. The check that follows covers only the members that are marked as within it. On 36 measured main-group bond enthalpies (nearly all to H, halogens or alkyls, and none of them to Ga or In), ωB97M-V is off by a mean of 10 kJ/mol (3.1%), and passes the marks that were set beforehand."}], "members": [{"member": "YMeCl2", "ωB97M-V": 289.7, "PBE0-D3(BJ)": 274.7, "r²SCAN-D4": 264.3, "ωB97M(2)": 277.0, "CCSD(T)": 281.6}, {"member": "LaMeCl2", "ωB97M-V": 283.7, "PBE0-D3(BJ)": 268.9, "r²SCAN-D4": 256.7, "ωB97M(2)": 271.6, "CCSD(T)": 269.0}, {"member": "BMeCl2", "ωB97M-V": 452.1, "PBE0-D3(BJ)": 432.6, "r²SCAN-D4": 409.3, "ωB97M(2)": 449.0, "CCSD(T)": 437.9}, {"member": "AlMeCl2", "ωB97M-V": 359.0, "PBE0-D3(BJ)": 336.8, "r²SCAN-D4": 323.3, "ωB97M(2)": 353.5, "CCSD(T)": 348.4}, {"member": "GaMeCl2", "ωB97M-V": 315.6, "PBE0-D3(BJ)": 306.2, "r²SCAN-D4": 291.6, "ωB97M(2)": 321.2, "CCSD(T)": 320.1}, {"member": "InMeCl2", "ωB97M-V": 266.8, "PBE0-D3(BJ)": 253.5, "r²SCAN-D4": 237.2, "ωB97M(2)": 268.3, "CCSD(T)": 263.1}, {"member": "PMeCl2", "note": "It's within the check.", "ωB97M-V": 299.2, "PBE0-D3(BJ)": 286.6, "r²SCAN-D4": 268.0, "ωB97M(2)": 301.1, "CCSD(T)": 291.7}, {"member": "AsMeCl2", "note": "It's within the check.", "ωB97M-V": 262.9, "PBE0-D3(BJ)": 258.3, "r²SCAN-D4": 241.9, "ωB97M(2)": 270.5, "CCSD(T)": 262.8}, {"member": "SbMeCl2", "note": "It's within the check.", "ωB97M-V": 247.5, "PBE0-D3(BJ)": 243.3, "r²SCAN-D4": 227.7, "ωB97M(2)": 254.2, "CCSD(T)": 247.8}, {"member": "BiMeCl2", "ωB97M-V": 208.7, "PBE0-D3(BJ)": 207.1, "r²SCAN-D4": 192.5, "ωB97M(2)": 215.3, "CCSD(T)": 211.3}], "agreement": {"margin": 4.0, "all methods": {"on_each_member's_sign": {"agree": 10, "disagree": 0}, "on_each_pair's_order": {"agree": 41, "disagree": 0, "too_close_to_tell": 4}}, "PBE0-D3(BJ) against ωB97M-V": {"on_each_member's_sign": {"agree": 10, "disagree": 0}, "on_each_pair's_order": {"agree": 44, "disagree": 0, "too_close_to_tell": 1}, "mean_difference": -11.7, "mean_absolute_difference_as_percent_of_the_mean_size": 3.9, "mean_absolute_difference_in_changes_between_members_as_percent_of_their_mean_size": 10.8}, "r²SCAN-D4 against ωB97M-V": {"on_each_member's_sign": {"agree": 10, "disagree": 0}, "on_each_pair's_order": {"agree": 43, "disagree": 0, "too_close_to_tell": 2}, "mean_difference": -27.3, "mean_absolute_difference_as_percent_of_the_mean_size": 9.1, "mean_absolute_difference_in_changes_between_members_as_percent_of_their_mean_size": 12.6}, "ωB97M(2) against ωB97M-V": {"on_each_member's_sign": {"agree": 10, "disagree": 0}, "on_each_pair's_order": {"agree": 42, "disagree": 0, "too_close_to_tell": 3}, "mean_difference": -0.35, "mean_absolute_difference_as_percent_of_the_mean_size": 2.1, "mean_absolute_difference_in_changes_between_members_as_percent_of_their_mean_size": 12.0}, "CCSD(T) against ωB97M-V": {"on_each_member's_sign": {"agree": 10, "disagree": 0}, "on_each_pair's_order": {"agree": 44, "disagree": 0, "too_close_to_tell": 1}, "mean_difference": -5.15, "mean_absolute_difference_as_percent_of_the_mean_size": 2.2, "mean_absolute_difference_in_changes_between_members_as_percent_of_their_mean_size": 11.2}}}, {"quantity": "the length of the bond that breaks, in Å", "methods_and_checks": ["Relaxed in PBE0-D3(BJ), in the DFT code. On 33 measured gas-phase bond lengths, PBE0-D3(BJ) is off by a mean of 0.009 Å (0.5%), and passes the marks that were set beforehand."], "members": [{"member": "YMeCl2", "PBE0-D3(BJ)": 2.31}, {"member": "LaMeCl2", "PBE0-D3(BJ)": 2.421}, {"member": "BMeCl2", "PBE0-D3(BJ)": 1.551}, {"member": "AlMeCl2", "PBE0-D3(BJ)": 1.927}, {"member": "GaMeCl2", "PBE0-D3(BJ)": 1.93}, {"member": "InMeCl2", "PBE0-D3(BJ)": 2.126}, {"member": "PMeCl2", "PBE0-D3(BJ)": 1.824}, {"member": "AsMeCl2", "PBE0-D3(BJ)": 1.947}, {"member": "SbMeCl2", "PBE0-D3(BJ)": 2.136}, {"member": "BiMeCl2", "PBE0-D3(BJ)": 2.228}]}]}